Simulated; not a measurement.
{"formula": "Ga", "space_group": "Cmce", "property": "Seebeck coefficient against doping and temperature", "of": {"carriers": "electrons"}, "method": {"name": "Boltzmann equation at a constant relaxation time, on r²SCAN's bands with spin–orbit coupling", "program": "The DFT code and BoltzTraP2 26.3.1", "known_error": "In our tests on six undoped semimetals at 300 K, it had the wrong sign in four, and missed the measured coefficients by 9 to 177 μV/K. In later tests with the DFT code on ScAs and WSi₂, whose bands overlap by over 1 eV, it had the right signs, and missed their small coefficients by up to 7 μV/K. Our only test on a doped crystal whose bands overlap by over 0.1 eV in r²SCAN was Cu₃SbSe₄, which is really a semiconductor, and there it missed measured coefficients by up to 340 μV/K."}, "notes": ["Each mass is that of one parabolic band with as many electrons and the same conductivity or Seebeck coefficient. Those are of the electrons alone, and count the undoped crystal's own among them.", "The values without an axis are for grains of all orientations side by side.", "While one sign of carrier conducts, the coefficient depends on how the relaxation time changes with energy, and not on its length. The second set of values has scattering in proportion to the density of states, which in doped crystals missed measurements by more, nearly always falling short, and sometimes had the wrong sign. Among undoped semimetals it had the measured sign in CoSi, NbP, NbAs, TaAs and ScAs, but on r²SCAN's bands not in Fe₂VAl.", "Doping only moves the Fermi level in the static crystal's bands, which is crude at 10²¹ per cm³. Phonon drag and polarons are left out, and whether the crystal can be so doped or so heated isn't calculated."], "caution": "Some of these results are doubtful; see the notes after them.", "structure": {"cell": {"a": 4.463, "b": 7.597, "c": 4.529}, "sites": [["Ga", "8f", 0, 0.1558, 0.0848]], "relaxed_in": "r²SCAN", "starting_structure": "a measured one from the Crystallography Open Database"}, "values": {"seebeck_coefficient_microvolt_per_K": null}, "ground_state": {"method": "r²SCAN", "program": "dft", "energy_above_hull_meV_per_atom": 0, "magnetic_order": "none"}, "notes_on_the_results": {"notes": ["The interpolation misses further points by about 43 meV, which is more than our check allows. So the figures are only a guide, and aren't counted as this crystal's values.", "The undoped crystal's own electrons and holes change the coefficient by 10 μV/K or more up to 10²⁰ per cm³ at 300 K, up to 10²¹ at 600 K and up to 10²¹ at 900 K, and the second set's often at heavier doping and lower temperature too. Those values, of which some even have their sign reversed, hang on the overlap, and on giving electrons and holes the same relaxation time. r²SCAN can close a real gap.", "The bands have an overlap of 1.48 eV, against an overlap of 1.29 eV without spin–orbit coupling. A narrow gap or an overlap can change much with the method, and these results with it.", "Within 0.3 eV of their bottom, the conduction bands have minima at a point near k = (0, 0.96, 0.46) (4 valleys), at a point near k = (0.04, 1, 0.39) (4 valleys, 0.10 eV higher) and at a point near k = (0.07, 0.95, 0.32) (8 valleys, 0.28 eV higher). Here k is in the reciprocal axes of the conventional cell. Valleys with a barrier of under 15 meV between them count as one.", "BoltzTraP2 interpolated the bands from 611 k-points that symmetry leaves distinct, and misses further points in and around the overlap by about 43 meV.", "If the real crystal has a gap, even HSE06 may leave it too narrow or closed, since the structure was relaxed without one, which can move the bonds that set it.", "The undoped values hang on the overlap, and the coefficient above all on the assumption that electrons and holes have the same relaxation time. At 300, 600 and 900 K the two sets disagree even in its sign, so the bands alone don't settle it.", "The highest power factor is sought among the dopings of 10¹⁷ to 10²¹ per cm³ that give the coefficient the carriers' own sign, and leave the Fermi level within 0.5 eV of the overlap. At 300, 600 and 900 K it is still rising at one of those limits. At 300, 600 and 900 K its coefficient is under 100 μV/K in size, so the carriers' own conduction of heat would leave a poor thermoelectric."]}, "run_times": {"this_property": ["r²SCAN+SOC single point with band energies, 3 runs (4 atoms, 672 k-points): from 9 s (bands at 98 k-points) to 13 s (bands at 260 k-points) on 16 vCPUs (AMD EPYC), summing to 34 s.", "BoltzTraP2, band interpolation and Boltzmann transport (4 atoms, 7 bands, 611 irreducible k-points): 9 s on 4 vCPUs (AMD EPYC).", "BoltzTraP2, band interpolation and search for valleys (4 atoms, 7 bands, 611 irreducible k-points): 6 s on 4 vCPUs (AMD EPYC).", "Together these used 10 vCPU-minutes."]}}